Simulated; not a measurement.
{"formula": "LaRh2In2", "space_group": "P4/nmm", "property": "orbital make-up of the electronic states", "method": {"name": "r²SCAN, with Löwdin's projections of the states", "program": "our DFT code", "known_error": "In our tests on 61 crystals, our DFT code and VASP agreed within 0.05 eV on a centre and 1 point on a share nine times in ten, but another choice of orbitals often changes a share by 10 to 60% of itself, and typically moves a centre by 0.1 eV, or by 0.3 for an early metal's d and 0.7 for a metal's p."}, "notes": ["Our DFT code projects the states on free atoms' orbitals, made orthogonal by Löwdin's method, and our own script averages over energy, so counts and shares are approximate.", "A shell's centre is the mean energy of the middle 80% of its filled states, over all its element's atoms, and its marks are the means around their 10% and 90% points. Its count includes its share of the bonds, so a formally empty shell has one too.", "Energies are from the Fermi level, and states are counted down to −12 eV, or −17 for La 5d, In 5s and In 5p. A shell may have gaps between its marks, so its centre is a mean and needn't be a level. Weight in a distant band can pull a mark far out, and the centre too.", "Densities of states are of both spins, and are converged to about 5%, except beside narrow peaks and in dips. Those at the Fermi level are averaged over about 0.1 eV, so beside a steep edge they take in its tail.", "The rest of the states lies in shells that aren't named, such as most elements' outer s, or in no orbital, as between the atoms. Most metals' empty p shells aren't projected on, so their neighbours' counts and shares take in part of that weight.", "The d shell of La is wide enough to take in part of the neighbours' states, so its weight in the filled states and at the Fermi level can be too high.", "The f shell of La is empty in the free atom, so its count is mixed in from other states, and its weight in the filled states and at the Fermi level depends much on the projection.", "These states are calculated without spin–orbit coupling, which would split In 5p."], "values": {"filled_shells": {"La 5d": {"electrons_per_atom": 1.9, "centre_eV": -2.44, "lower_mark_eV": -5.9, "upper_mark_eV": -0.4}, "La 4f": {"electrons_per_atom": 0.2, "centre_eV": -1.62, "lower_mark_eV": -3.7, "upper_mark_eV": -0.3}, "Rh 4d": {"electrons_per_atom": 8.5, "centre_eV": -2.14, "lower_mark_eV": -3.5, "upper_mark_eV": -1.2}, "In 5s": {"electrons_per_atom": 1.1, "centre_eV": -5.99, "lower_mark_eV": -7.5, "upper_mark_eV": -2.4}, "In 5p": {"electrons_per_atom": 1.9, "centre_eV": -2.66, "lower_mark_eV": -5.3, "upper_mark_eV": -0.5}}, "states_at_the_fermi_level_per_eV_per_atom": 0.5, "mean_states_per_eV_per_atom_in_ranges_from_the_fermi_level": {"−1.5 to 0 eV": 0.63, "−0.3 to 0 eV": 0.53, "0 to 0.3 eV": 0.61, "0 to 1.5 eV": 0.66}, "shares_at_the_fermi_level_percent": {"In 5p": 32, "Rh 4d": 30, "La 5d": 24, "In 5s": 4, "La 4f": 3, "the rest": 6}, "states_at_the_fermi_level_per_eV_per_atom_of_its_element": {"La 5d": 0.6, "La 4f": 0.075, "Rh 4d": 0.38, "In 5s": 0.052, "In 5p": 0.41}}, "structure": {"origin_choice": 2, "cell": {"a": 4.574, "c": 10.568}, "sites": [["La", "2c", 0.25, 0.25, 0.2302], ["Rh", "2a", 0.75, 0.25, 0], ["Rh", "2c", 0.25, 0.25, 0.6303], ["In", "2b", 0.75, 0.25, 0.5], ["In", "2c", 0.25, 0.25, 0.8756]], "relaxed_in": "r²SCAN", "starting_structure": "a calculated one from the Alexandria database"}, "ground_state": {"method": "r²SCAN", "program": "our DFT code", "energy_above_hull_meV_per_atom": 83, "magnetic_order": "none"}, "notes_on_the_results": {"notes": ["Within 1.5 eV of the Fermi level the density of states, per eV and atom and averaged over about 0.1 eV, is highest (1.90) at the lower end of that range. Within 1.5 eV of the Fermi level it is lowest (0.38) at −0.80 eV."]}, "run_times": {"this_property": ["Our DFT code, r²SCAN single point with density of states (10 atoms, 256 k-points, 1,372-point k-mesh for the density of states): 24 s on 16 vCPUs (AMD EPYC)."]}}